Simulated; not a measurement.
{"formula": "La2ZnSnO6", "space_group": "R-3", "property": "spin–orbit splittings at the band edges", "method": {"name": "r²SCAN with spin–orbit coupling", "program": "dft", "known_error": "In our tests on 11 semiconductors with no atom heavier than tellurium, r²SCAN's split-off energies were typically 5% under the measured ones (in Carrier and Wei, arXiv:cond-mat/0403409), while its gaps are usually too narrow, and its spin splittings have had only one test against measurement (Sakano et al., arXiv:1205.3005)."}, "notes": ["The bands, and so the gap, were made self-consistent with spin–orbit coupling, with no atom moved.", "The crystal has an inversion, which with time reversal keeps every level twofold, so no band's spins are split.", "The remaining notes are on the crystal's structure and ground state.", "The gap in r²SCAN is typically 20 to 30% too narrow, by our tests."], "values": {"r²SCAN_gap_without_the_coupling_eV": 3.74, "r²SCAN_gap_with_the_coupling_eV": 3.74, "valence_top_at": "Γ", "conduction_bottom_at": "Γ", "valence_spin_splitting_meV": 0, "valence_spin_splitting_coefficient_α_eV_Å": 0, "conduction_spin_splitting_meV": 0, "conduction_spin_splitting_coefficient_α_eV_Å": 0}, "structure": {"cell": {"a": 5.743, "c": 13.698}, "sites": [["La", "6c", 0, 0, 0.2499], ["Zn", "3a", 0, 0, 0], ["Sn", "3b", 0, 0, 0.5], ["O", "18f", 0.0057, 0.4165, 0.2503]], "relaxed_in": "r²SCAN", "starting_structure": "a calculated one from the Alexandria database"}, "ground_state": {"method": "r²SCAN", "program": "dft", "energy_above_hull_meV_per_atom": 38, "magnetic_order": "none"}, "notes_on_the_results": {"notes": ["Without the coupling, neither edge is a threefold level that lies clear of the other bands, so no split-off energy is given."]}, "run_times": {"this_property": ["r²SCAN+SOC single point with band energies (10 atoms, 4×4×4 k-mesh, with a search for the band edges over many further k-points): 9 s on 16 vCPUs (AMD EPYC)."]}}